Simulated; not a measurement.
{"formula": "Li3InU3Se8", "space_group": "R-3m", "property": "plasma frequency and Fermi velocity", "method": {"name": "r²SCAN", "program": "The DFT code and BoltzTraP2 26.3.1", "known_error": "In our tests on 28 metals, its plasma frequencies missed the measured ones by 13% in the median and were mostly too high, most of all in the magnets Fe and FeSn, at 1.7 and 2.6 times the measured."}, "notes": ["BoltzTraP2 interpolated the bands from 3281 irreducible k-points. The sums over the Fermi surface are at 300 K, without spin–orbit coupling. The plasma frequency is Drude's, unscreened. All electrons are taken to have one mean free path λ, which isn't calculated. Correlations that make electrons heavier are left out.", "In reality an actinide's 5f bands are much changed by spin–orbit coupling and by correlation, which are left out, so these figures are only a rough guide wherever those bands reach the Fermi level.", "These are the figures of the magnetic order that is given, and can change much with that order.", "The remaining notes are on the crystal's structure and ground state.", "A partly filled 5f shell has several states in r²SCAN, and a calculation can end in one that is up to 0.1 eV per atom above the lowest, with another gap and another ranking of the magnetic orders.", "The ground state's moments on uranium are the spins alone, without the orbital moments that spin–orbit coupling brings. The real moments on uranium, and their order, may be quite different, or they may vanish.", "r²SCAN puts the filled 5f levels of uranium too high and the empty ones too low, which can close a gap, and then makes its magnetic order unreliable.", "r²SCAN can give a metal moments that are too large, or that the real one lacks, and can choose the wrong order."], "caution": "The crystal's structure or ground state is in some doubt; see the notes after the results.", "structure": {"cell": {"a": 8.214, "c": 19.509}, "sites": [["Li", "9d", 0.5, 0, 0.5], ["In", "3a", 0, 0, 0], ["U", "9e", 0.5, 0, 0], ["Se", "6c", 0, 0, 0.2478], ["Se", "18h", 0.161, 0.839, 0.083]], "relaxed_in": "r²SCAN", "starting_structure": "a calculated one from the Alexandria database"}, "values": {"plasma_frequency_eV": 1.65, "rms_fermi_velocity_1e5_m_per_s": 3.22, "resistivity_times_mean_free_path_1e-16_ohm_m2": 60.3, "lowest_plasma_frequency_eV": 0.43, "highest_plasma_frequency_eV": 2.0, "resistivity_times_mean_free_path_along_best_axis_1e-16_ohm_m2": 41.3, "resistivity_times_mean_free_path_along_worst_axis_1e-16_ohm_m2": 718, "spin_polarisation_of_current_percent": 90}, "ground_state": {"method": "r²SCAN", "program": "dft", "energy_above_hull_meV_per_atom": 43, "magnetic_order": "ferromagnetic", "kind_of_order_is_decided_in_this_method": false}, "notes_on_the_results": {"notes": ["The plasma frequency is 2.00 eV in the ab plane and 0.43 along c, with a root mean square of 1.65.", "The resistivity times λ is 41.3 × 10⁻¹⁶ Ω m² in the ab plane and 718 along c, with a harmonic mean of 60.3.", "The mean plasma frequency is 1.61 eV for the majority spin and 0.36 eV for the minority spin, which add in squares. In these sums the two spins have 0.24 and 0.01 states per eV and atom, with root-mean-square velocities of 3.21 and 3.66 × 10⁵ m/s. With one relaxation time, the current's spin polarisation is 90%, in favour of the majority spin.", "The remaining notes are on the crystal's structure and ground state.", "The magnetic order is undecided, since the lowest states are too close to rank with confidence."]}, "run_times": {"this_property": ["r²SCAN single point with band energies, 17 runs (15 atoms, 6×6×6 k-mesh, spin-polarised): from 56 s (bands at 32 k-points) to 2.8 min (bands at 547 k-points) on 16 vCPUs (AMD EPYC), summing to 34 min.", "BoltzTraP2, band interpolation and Boltzmann transport, 5 runs (15 atoms, 9 bands): from 2 s (32 irreducible k-points) to 11 s (1,156 irreducible k-points) on 4 vCPUs, summing to 21 s.", "BoltzTraP2, band interpolation and Boltzmann transport (15 atoms, 9 bands, 3,281 irreducible k-points): 39 s on 32 vCPUs (AMD EPYC).", "Together these used 9.5 vCPU-hours."]}}